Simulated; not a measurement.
{"formula": "Rb2Zn2O3", "space_group": "C2/m", "property": "relaxed structure and formation energy", "method": {"name": "r²SCAN", "program": "dft", "known_error": "On oxides and halides in our tests, it missed measured formation enthalpies by 0.07 eV per atom and volumes by 1% on average. Its competing phases and elements may have used any of our builds. Put on one zero, their energies agreed within 0.13 meV per atom in nine of ten, but about one magnetic run in fifty ended in another state."}, "notes": ["A learned potential took the relaxation's first steps, and DFT finished it. No distortion of lower symmetry was looked for, except any that an order of spins or orbitals brings, so the crystal may be unstable against one.", "The hull is built from a list of measured and predicted phases of these elements, in the same method. Most of those were relaxed by a learned potential and then loosely by DFT, which in a few left the potential's cell as it was.", "A label such as O1 counts that element's sites, in the structure's order.", "The formation energy is relative to bcc Rb, hcp Zn and O₂ molecules.", "The gap of an oxide of Zn, Cd, In or tetravalent Sn in r²SCAN is often half the real one."], "values": {"formation_energy_eV_per_atom": -1.5, "energy_above_hull_meV_per_atom": 12, "cohesive_energy_eV_per_atom": 3.35, "band_gap_eV": 2.01, "gap_is_direct": true, "least_direct_gap_eV": 2.01, "density_g_per_cm3": 5.06, "volume_Å3_per_atom": 16.39, "magnetic_order": "none", "dimensions_of_bonding": 3, "is_polar": false, "nearest_neighbours_Å": {"Zn–O": 1.9, "Rb–O": 2.75}, "neighbours": {"Rb": "7 O (2 at 2.75 and 5 at 3.12 to 3.26 Å, the nearest two 77° apart) and 2 Zn at 3.27 Å [1 more O at 3.81 Å]", "Zn": "4 O (1 at 1.90, 2 at 2.01 and 1 at 2.10 Å) [ZnO₄, with angles of 96, 113, 115 and 117°]", "O1": "2 Zn at 1.90 Å (180° apart) and 4 Rb at 2.75 Å", "O2": "3 Zn (2 at 2.01 and 1 at 2.10 Å) and 5 Rb (2 at 3.12, 2 at 3.15 and 1 at 3.26 Å)"}, "shortest_distances_of_other_pairs_Å": {"Zn–Zn": 2.74, "Rb–Rb": 3.29}, "lowest_mixture_of_other_formulas": [{"formula": "Rb2Zn3O4", "space_group": "C2/c", "share_of_atoms": 0.643, "formation_energy_eV_per_atom": -1.559, "structure_is_from": "the Materials Project"}, {"formula": "Rb2ZnO2", "space_group": "P2_1/c", "share_of_atoms": 0.357, "formation_energy_eV_per_atom": -1.429, "structure_is_from": "the Materials Project"}], "energy_above_that_mixture_meV_per_atom": 12}, "structure": {"cell": {"a": 11.262, "b": 3.441, "c": 7.134, "beta": 123.92}, "sites": [["Rb", "4i", 0.4325, 0, 0.6532], ["Zn", "4i", 0.1907, 0, 0.0758], ["O", "2a", 0, 0, 0], ["O", "4i", 0.2009, 0, 0.7911]], "relaxed_in": "r²SCAN", "before_relaxation": {"source": "a calculated one from the Alexandria database", "space_group": "C2/m", "cell": {"a": 11.491, "b": 3.515, "c": 7.218, "beta": 123.47}, "sites": [["Rb", "4i", 0.4339, 0, 0.6579], ["Zn", "4i", 0.1899, 0, 0.0744], ["O", "2a", 0, 0, 0], ["O", "4i", 0.2036, 0, 0.792]]}}, "notes_on_the_results": {"notes": ["Through its 4 O, Zn shares edges with 2 Zn, and corners with 3 Zn (Zn–O–Zn 117 to 180°). That count leaves out Rb.", "Learned potentials relaxed some other structures of this formula and put them higher, and DFT didn't calculate them, so one may still be lower. The nearest are in space groups P4_32_12 and P2_1/c, and are estimated to lie about 40 and 40 meV per atom higher.", "The relaxed crystal is itself among the listed phases, one from Alexandria.", "No moments survive from a start with parallel spins.", "The band gap is direct, at Γ."]}, "run_times": {"relaxation_and_ground_state": ["The learned potential PET-MAD, first guess at the structure, which DFT may not use (7 atoms): 14 s on 4 vCPUs (AMD EPYC).", "r²SCAN single point, 2 runs (7 atoms): 10 s (80 k-points, spin-polarised) and 14 s (384 k-points) on 4 vCPUs (Intel Xeon).", "r²SCAN relaxation (7 atoms, 80 k-points, 5 steps): 11 s on 4 vCPUs (Intel Xeon).", "r²SCAN single point with band energies, 2 runs (7 atoms, 80 k-points): 11 s (bands at 5 k-points) and 14 s (bands at 156 k-points) on 4 vCPUs (Intel Xeon).", "Together these used 4.9 vCPU-minutes."]}}